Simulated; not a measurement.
{"formula": "Ga2SnGeS6", "space_group": "Fdd2", "property": "the gap in a hybrid whose exact exchange follows the crystal's screening at every distance", "method": {"name": "a range-separated dielectric-dependent hybrid, starting from the crystal as relaxed in r²SCAN+rVV10", "program": "dft", "run_in": "DD-RSH-CAM with spin–orbit coupling", "in_general": "DD-RSH-CAM (Chen et al., 2018, Phys. Rev. Materials 2, 073803) has full exact exchange at short range, and at long range a share 1/ε∞, by r²SCAN. Elements beyond Ni bring spin–orbit coupling, except beside some lanthanides. Zero-point motion is omitted. On 37 semiconductors without O or Cu, at measured cells, its mean error was 0.16 eV, and plain HSE06's 0.22. Many oxides' gaps are 0.5 to 1 eV too wide. The DFT code gives the permittivity, the screening and the levels. Our own scripts fit the range, and find the band edges, taking levels between the k-mesh's points from a like hybrid of shorter range."}, "structure": {"cell": {"a": 7.167, "b": 45.27, "c": 11.646}, "sites": [["Ga", "16b", 0.0075, 0.1844, 0], ["Ga", "16b", 0.0268, 0.1336, 0.2306], ["Sn", "16b", 0.04, 0.3256, 0.0976], ["Ge", "8a", 0, 0, 0.3129], ["Ge", "8a", 0, 0, 0.8022], ["S", "16b", -0.0021, 0.0397, 0.2031], ["S", "16b", 0.0135, 0.3695, 0.924], ["S", "16b", -0.0049, 0.1441, 0.8933], ["S", "16b", 0.0074, 0.2544, 0.1773], ["S", "16b", 0.0172, 0.0392, 0.6861], ["S", "16b", 0.0923, 0.1809, 0.1857]], "relaxed_in": "r²SCAN+rVV10", "starting_structure": "a calculated one from the Materials Project"}, "values": {"band_gap_by_DD-RSH-CAM_in_eV": 2.63, "excess_of_the_least_direct_gap_over_the_band_gap_by_DD-RSH-CAM_in_eV": 0, "electronic_permittivity_by_r²SCAN": 6.16, "inverse_range_of_the_screening_in_Å⁻¹": 1.22}, "notes_on_the_results": {"notes": ["The DFT code calculated the crystal as relaxed in r²SCAN+rVV10, with no atom moved, and made its orbitals self-consistent in the dielectric-dependent hybrid DD-RSH-CAM. Here its share of exact exchange falls from 100% at short range to 16.2% at long range, and the rest is PBE's. The share is half way down when two electrons are 0.39 Å apart.", "The share at long range is the inverse of the electronic permittivity, which by perturbation theory in r²SCAN is 6.16, the mean of the principal values 5.44, 6.31 and 6.73.", "The inverse range, μ = 1.22 Å⁻¹, is fitted to the screening, as calculated at 2136 wavevectors in the random-phase approximation on r²SCAN's bands.", "Band gap in DD-RSH-CAM, with spin–orbit coupling: 2.63 eV, direct, at Γ. Without the coupling the band gap is the same."]}, "run_times": {"this_calculation": ["r²SCAN DFPT permittivity and Born charges with their ground state (40 atoms, 21 k-points, further k-points of its own for the field's response): 5.2 min on 16 vCPUs (Intel Xeon).", "RPA@r²SCAN dielectric matrix at one q-point with its ground state (40 atoms, 3 k-points, 3,940 empty bands, 100 eV screening cutoff): 14 min on 16 vCPUs (AMD EPYC).", "DD-RSH-CAM single point (40 atoms, 9 k-points): 3.3 min on 32 vCPUs (Intel Xeon).", "DD-RSH-CAM's screened stand-in single point with band energies (40 atoms, 9 k-points, bands at 4 k-points): 6.0 min on 32 vCPUs (Intel Xeon).", "r²SCAN+SOC single point with band energies (40 atoms, 9 k-points, with a search for the band edges over many further k-points): 75 s on 16 vCPUs (Intel Xeon).", "DD-RSH-CAM+SOC single point (40 atoms, 9 k-points): 59 min on 32 vCPUs (Intel Xeon).", "Together these used 42 vCPU-hours."]}}